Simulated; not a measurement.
{"formula": "Tl3Ba2NpS6", "space_group": "C2/m", "property": "orbital make-up of the electronic states", "method": {"name": "r²SCAN+rVV10, with Löwdin's projections of the states", "program": "our DFT code", "known_error": "In our tests on 61 crystals, our DFT code and VASP agreed within 0.05 eV on a centre and 1 point on a share nine times in ten, but another choice of orbitals often changes a share by 10 to 60% of itself, and typically moves a centre by 0.1 eV, or by 0.3 for an early metal's d and 0.7 for a metal's p."}, "notes": ["Our DFT code projects the states on free atoms' orbitals, made orthogonal by Löwdin's method, and our own script averages over energy, so counts and shares are approximate.", "A shell's centre is the mean energy of the middle 80% of its filled states, over all its element's atoms, and its marks are the means around their 10% and 90% points. Its count includes its share of the bonds, so a formally empty shell has one too.", "In reality the 5f states of Np are much changed by spin–orbit coupling and by correlation, which are left out, so their figures are only a rough guide.", "The shares of the highest filled and the lowest empty state are means over any states that are degenerate with them. Those within 0.3 eV can differ, since a flatter band nearby can outweigh that state.", "The rest of the states lies in shells that aren't named, such as most elements' outer s, or in no orbital, as between the atoms. Most metals' empty p shells aren't projected on, so their neighbours' counts and shares take in part of that weight.", "The empty d shell of Ba is projected on for the shares, and not for the counts.", "The d shells of Ba and Np are wide enough to take in part of the neighbours' states, so their weight in the filled states can be too high.", "These states are calculated without spin–orbit coupling, which would split Ba 5p and Tl 6p.", "The remaining notes are on the crystal's structure and ground state.", "A partly filled 5f shell has several states in r²SCAN, and a calculation can end in one that is up to 0.1 eV per atom above the lowest, with another gap and another ranking of the magnetic orders.", "The ground state's moments on neptunium are the spins alone, without the orbital moments that spin–orbit coupling brings. The real moments on neptunium, and their order, may be quite different, or they may vanish.", "r²SCAN puts the filled 5f levels of neptunium too high and the empty ones too low, so the real gap may be much wider than r²SCAN's.", "r²SCAN+rVV10 can choose the wrong magnetic order, or give one to a crystal that really has none."], "structure": {"cell": {"a": 7.666, "b": 13.083, "c": 7.503, "beta": 109.15}, "sites": [["Tl", "2a", 0, 0, 0], ["Tl", "4g", 0, 0.3376, 0], ["Ba", "4h", 0, 0.1654, 0.5], ["Np", "2d", 0, 0.5, 0.5], ["S", "4i", 0.2858, 0, 0.7272], ["S", "8j", 0.2117, 0.3602, 0.7073]], "relaxed_in": "r²SCAN+rVV10", "starting_structure": "a calculated one from the Alexandria database"}, "values": {"filled_shells": {"Tl 6s": {"electrons_per_atom": 1.9, "centre_eV": -4.23, "lower_mark_eV": -5.4, "upper_mark_eV": -0.8}, "Tl 6p": {"electrons_per_atom": 1.0, "centre_eV": null, "lower_mark_eV": null, "upper_mark_eV": -1.3}, "Ba 5p": {"electrons_per_atom": 6.0, "centre_eV": -12.44, "lower_mark_eV": -13.1, "upper_mark_eV": -11.2}, "Np 6d": {"electrons_per_atom": 2.6, "centre_eV": null, "lower_mark_eV": null, "upper_mark_eV": -1.3}, "Np 5f": {"electrons_per_atom": 3.9, "centre_eV": -1.09, "lower_mark_eV": -2.0, "upper_mark_eV": -0.3}, "S 3p": {"electrons_per_atom": 4.7, "centre_eV": -1.95, "lower_mark_eV": -3.6, "upper_mark_eV": -0.9}}, "shares_within_0.3_eV_of_the_valence_band_top_percent": {"Np 5f": 53, "S 3p": 34, "Tl 6s": 6, "Tl 6p": 3, "Ba 5d": 2, "Np 6d": 1, "the rest": 2}, "shares_within_0.3_eV_of_the_conduction_band_bottom_percent": {"Np 5f": 67, "S 3p": 23, "Ba 5d": 3, "Tl 6p": 3, "Tl 6s": 1, "the rest": 3}, "shares_of_the_highest_filled_state_percent": {"Np 5f": 45, "S 3p": 39, "Tl 6s": 8, "Tl 6p": 4, "Ba 5d": 2, "the rest": 2}, "shares_of_the_lowest_empty_state_percent": {"Np 5f": 61, "S 3p": 26, "Ba 5d": 4, "Tl 6p": 3, "Tl 6s": 1, "the rest": 5}}, "ground_state": {"method": "r²SCAN+rVV10", "program": "our DFT code", "energy_above_hull_meV_per_atom": 54, "magnetic_order": "antiferromagnetic"}, "notes_on_the_results": {"notes": ["Part of Tl 6p lies far down, among the s bands, which pull its lower mark down to −12.1 eV, and can pull its centre too, which comes out at −3.85 eV, so neither is given as a value.", "Part of Np 6d lies far down, among the s bands, which pull its lower mark down to −12.2 eV, and can pull its centre too, which comes out at −4.35 eV, so neither is given as a value.", "Energies are from the valence-band top, and states are counted down to −12 eV, or −17 for Tl 6s, Tl 6p, Ba 5p, Np 6d and S 3p. A shell may have gaps between its marks, so its centre is a mean and needn't be a level. Weight in a distant band can pull a mark far out, and the centre too.", "The highest energy at which Ba 5p holds most of the states is −12.31 eV, with no empty range between that and the next filled states."]}, "run_times": {"this_property": ["Our DFT code, r²SCAN+rVV10 single point with density of states, 2 runs (24 atoms, 48 k-points, 320-point k-mesh for the density of states, spin-polarised): 18 to 25 min each on 16 vCPUs (Intel Xeon).", "Of these, the runs added for the analysis of the shells (methods run: r²SCAN+rVV10) used 6.7 vCPU-hours.", "Of these, the runs added for the analysis of the band edges (methods run: r²SCAN+rVV10) used 4.9 vCPU-hours.", "A calculation may also rest on runs that weren't added for it."]}}